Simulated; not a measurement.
{"formula": "Sr5Si6", "space_group": "Cmmm", "property": "plasma frequency and Fermi velocity", "method": {"name": "r²SCAN", "program": "The DFT code and BoltzTraP2 26.3.1", "known_error": "In our tests on 28 metals, its plasma frequencies missed the measured ones by 13% in the median and were mostly too high, most of all in the magnets Fe and FeSn, at 1.7 and 2.6 times the measured."}, "notes": ["BoltzTraP2 interpolated the bands from 1023 irreducible k-points. The sums over the Fermi surface are at 300 K, without spin–orbit coupling. The plasma frequency is Drude's, unscreened. All electrons are taken to have one mean free path λ, which isn't calculated. Correlations that make electrons heavier are left out."], "structure": {"cell": {"a": 4.03, "b": 29.849, "c": 4.807}, "sites": [["Sr", "2a", 0, 0, 0], ["Sr", "4i", 0, 0.3869, 0], ["Sr", "4j", 0, 0.197, 0.5], ["Si", "4i", 0, 0.2742, 0], ["Si", "4j", 0, 0.0853, 0.5], ["Si", "4j", 0, 0.4594, 0.5]], "relaxed_in": "r²SCAN", "starting_structure": "a calculated one from the Alexandria database"}, "values": {"plasma_frequency_eV": 2.63, "rms_fermi_velocity_1e5_m_per_s": 3.77, "resistivity_times_mean_free_path_1e-16_ohm_m2": 30.3, "lowest_plasma_frequency_eV": 1.48, "highest_plasma_frequency_eV": 3.86, "resistivity_times_mean_free_path_along_best_axis_1e-16_ohm_m2": 15.6, "resistivity_times_mean_free_path_along_worst_axis_1e-16_ohm_m2": 72.6}, "ground_state": {"method": "r²SCAN", "program": "dft", "energy_above_hull_meV_per_atom": 10, "magnetic_order": "none"}, "notes_on_the_results": {"notes": ["The plasma frequency is 3.86 eV along a, 1.92 along c and 1.48 along b, with a root mean square of 2.63. On their own k-mesh, these sums have 0.49 states per eV and atom at the Fermi level.", "The resistivity times λ is 15.6 × 10⁻¹⁶ Ω m² along a, 47.0 along c and 72.6 along b, with a harmonic mean of 30.3."]}, "run_times": {"this_property": ["r²SCAN single point with band energies, 7 runs (11 atoms, 160 k-points): from 8 s (bands at 79 k-points) to 23 s (bands at 1,023 k-points) on 16 vCPUs (AMD EPYC), summing to 99 s.", "BoltzTraP2, band interpolation and Boltzmann transport, 4 runs (11 atoms, 6 bands): from 4 s (79 irreducible k-points) to 7 s (1,023 irreducible k-points) on 4 vCPUs (AMD EPYC), summing to 19 s.", "Together these used 28 vCPU-minutes."]}}